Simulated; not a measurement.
{"formula": "GdMoO4Cl", "space_group": "C2/m", "property": "refractive index and optical absorption", "method": {"name": "r²SCAN by independent particles, moved to HSE06's gap, without excitons, local fields, phonons or spin–orbit coupling", "program": "dft", "known_error": "We have no test on magnets, and in our tests on 54 other crystals with direct gaps over 1.2 eV, it missed the refractive index measured below the gap by 3% on average."}, "notes": ["In a magnet one shift for all transitions is crude, and those within an ion's own shell, which colour many such crystals, are missing. r²SCAN misplaces the f levels of Gd, so the transitions from or to them are unreliable.", "The onsets share the error of HSE06's gap. In our tests on 25 oxides of early transition metals to which it gave 2 to 4 eV, HSE06 missed the measured gap, mostly an edge of absorption, by 0.4 eV on average, and was usually too wide.", "Coordinates of k are in the reciprocal axes of the conventional cell.", "The remaining notes are on the crystal's structure and ground state.", "In a wide-gap oxide of Ti, V, Nb, Ta, Mo or W, the gap in r²SCAN is typically 0 to 15% below the measured edge of absorption, by our tests.", "r²SCAN can choose the wrong magnetic order, or give one to a crystal that really has none."], "caution": "The crystal's structure or ground state is in some doubt; see the notes after the results.", "values": {"refractive_index_at_long_wavelengths": 1.96, "electronic_permittivity": 3.84, "refractive_index_at_589_nm": 2.01, "refractive_index_at_589_nm_by_polarisation": {"along b": 1.92, "along c": 2.04, "perpendicular to the bc plane": 2.05}, "birefringence_at_long_wavelengths": 0.118, "birefringence_at_589_nm": 0.13, "abbe_number": 28, "onset_of_direct_absorption_at_1_per_μm_eV": 4.5, "onset_above_band_gap_eV": 0.58, "onset_of_direct_absorption_at_10_per_μm_eV": 5.07, "direct_absorption_at_589_nm_per_μm": 0, "efficiency_of_an_ideal_solar_cell_0.5_μm_thick_by_direct_absorption_percent": 0.0}, "structure": {"cell": {"a": 10.321, "b": 7.327, "c": 6.891, "beta": 107.05}, "sites": [["Gd", "4i", 0.2225, 0, 0.113], ["Mo", "4i", 0.3627, 0, 0.7324], ["O", "4i", 0.2951, 0, 0.4693], ["O", "4i", 0.4602, 0, 0.203], ["O", "8j", 0.1978, 0.3124, 0.1526], ["Cl", "4i", 0.0105, 0, 0.7632]], "relaxed_in": "r²SCAN", "starting_structure": "a calculated one from the Materials Project"}, "ground_state": {"method": "r²SCAN", "program": "dft", "energy_above_hull_meV_per_atom": 0, "magnetic_order": "antiferromagnetic", "kind_of_order_is_decided_in_this_method": false}, "notes_on_the_results": {"notes": ["Every transition is moved up by 0.89 eV, which makes the least direct gap 4.27 eV, as in HSE06. The band gap in HSE06 is 3.92 eV, and without phonons nothing is absorbed between the two.", "The transition across r²SCAN's least direct gap, at a point near k = (0.05, 0, 0.1), is forbidden or nearly so: its Kane energy 2|p|²/m is under 0.01 eV. The first transition at that point whose mean Kane energy is 1 eV or more lies 1.51 eV higher.", "Some polarisation reaches 1 per μm at 4.45 eV, and at 4.65 eV all of them do, a spread of 0.20 eV. The first polarisation lies nearly perpendicular to the bc plane and the last perpendicular to the ab plane, 64° apart.", "Up to 11 eV, the mean ε₂, smoothed, has peaks of 5.2 at 6.0 eV, 4.9 at 8.1 eV and 5.2 at 9.7 eV.", "The remaining notes are on the crystal's structure and ground state.", "The magnetic order is undecided, since the lowest states are too close to rank with confidence.", "The gap depends on the order: in r²SCAN and on the same k-points, another state, with a net moment of 7.0 μB per formula unit, has a gap that is 0.07 eV narrower."]}, "run_times": {"this_property": ["HSE06 single point with band energies (14 atoms, 3×3×3 k-mesh, bands at 8 k-points, spin-polarised): 72 s on 16 vCPUs (AMD EPYC).", "r²SCAN single point with independent-particle optics, 2 runs (14 atoms, 180 k-points, spin-polarised): 88 s (1 k-point for the optics, 59 empty bands) and 9.9 min (84 empty bands) on 16 vCPUs (AMD EPYC).", "Together these used 3.3 vCPU-hours."]}}